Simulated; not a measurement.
{"formula": "Cs3SnCl6", "space_group": "P2_1/c", "property": "electric field gradients and quadrupole couplings", "method": {"name": "r²SCAN+rVV10", "program": "dft", "known_error": "In our tests on 74 crystals, none a known magnet or with a U, 83 quadrupole couplings lay typically 10% from the measured ones, but small ones can be far off, and in four salts with nearly degenerate d orbitals Fe's Mössbauer splittings were mostly 1.6 to 3 times too large."}, "notes": ["The gradients are for atoms at rest. Vzz is the tensor's principal value of largest size. A coupling is the size of eQVzz/h, for the isotope's tabulated quadrupole moment Q (Stone, IAEA, INDC(NDS)-0833, 2021). A site's number counts its element's sites in the structure's order.", "Spin–orbit coupling is left out, which can move the gradients at and beside Sn. In our tests it moved some heavy elements' by next to nothing, and Bi's in Bi₂Se₃ by over half.", "The gradients are those of the magnetic state, whose order, uneven filling of the orbitals or slight distortion can give a site a gradient or an asymmetry that the structure's symmetry forbids. Where it makes a site's atoms differ, the largest is given. An NQR line leaves out the hyperfine field of that order, which would split it.", "The remaining notes are on the crystal's structure and ground state.", "r²SCAN+rVV10 can choose the wrong magnetic order, or give one to a crystal that really has none."], "caution": "The crystal's structure or ground state is in some doubt; see the notes after the results.", "values": {"sites": {"Cs1": {"Vzz_1e21_V_per_m2": 3.58, "asymmetry": 0.23, "isotope": "133Cs", "quadrupole_coupling_size_MHz": 0.297, "highest_NQR_line_MHz": 0.063}, "Cs2": {"Vzz_1e21_V_per_m2": -4.09, "asymmetry": 0.45, "isotope": "133Cs", "quadrupole_coupling_size_MHz": 0.339, "highest_NQR_line_MHz": 0.071}, "Sn": {"Vzz_1e21_V_per_m2": 1.2, "asymmetry": 0.15}, "Cl1": {"Vzz_1e21_V_per_m2": 11.3, "asymmetry": 0.08, "Vzz_axis": "towards a neighbouring Sn", "isotope": "35Cl", "quadrupole_coupling_size_MHz": 22.4, "highest_NQR_line_MHz": 11.2}, "Cl2": {"Vzz_1e21_V_per_m2": 11.3, "asymmetry": 0.09, "Vzz_axis": "towards a neighbouring Sn", "isotope": "35Cl", "quadrupole_coupling_size_MHz": 22.2, "highest_NQR_line_MHz": 11.1}, "Cl3": {"Vzz_1e21_V_per_m2": 11.3, "asymmetry": 0.15, "Vzz_axis": "towards a neighbouring Sn", "isotope": "35Cl", "quadrupole_coupling_size_MHz": 22.4, "highest_NQR_line_MHz": 11.2}}}, "structure": {"cell": {"a": 7.616, "b": 8.48, "c": 13.768, "beta": 124.53}, "sites": [["Cs", "2a", 0, 0, 0], ["Cs", "4e", 0.2858, 0.0798, 0.7526], ["Sn", "2d", 0.5, 0, 0.5], ["Cl", "4e", 0.1802, 0.0352, 0.2808], ["Cl", "4e", 0.2535, 0.6574, 0.0417], ["Cl", "4e", 0.4051, 0.2315, 0.0559]], "relaxed_in": "r²SCAN+rVV10", "starting_structure": "a calculated one from the Alexandria database"}, "ground_state": {"method": "r²SCAN+rVV10", "program": "dft", "energy_above_hull_meV_per_atom": 99, "magnetic_order": "antiferromagnetic"}, "notes_on_the_results": {"notes": ["By Löwdin's projections, Cl1's p orbital along the axis of Vzz holds 1.67 electrons, and the two across it 1.88 each on average; Cl2's p orbital along the axis of Vzz holds 1.67 electrons, and the two across it 1.88 each on average; Cl3's p orbital along the axis of Vzz holds 1.67 electrons, and the two across it 1.89 each on average. These counts move charge from anions to cations, so they compare only between sites with like neighbours, and to about 0.03 electron. In our tests such counts followed large changes of a gradient, but not always those of about 10%.", "The remaining notes are on the crystal's structure and ground state.", "In r²SCAN+rVV10, a gap as narrow as this crystal's is often half the real one, or less.", "By the formula's charges, its Sn has a partly filled s shell, so in the real crystal those ions may split into two valences, and have no moments. In our tests the lowest forms of BaBiO₃, SrBiO₃ and BiO₂ had two Bi sites and no moments."]}, "run_times": {"this_property": ["r²SCAN+rVV10 single point with electric field gradients (40 atoms, 32 k-points, spin-polarised): 2.1 min on 16 vCPUs (Intel Xeon).", "r²SCAN+rVV10 single point (40 atoms, 32 k-points, spin-polarised): 2.3 min on 16 vCPUs (Intel Xeon).", "Together these used 70 vCPU-minutes."]}}